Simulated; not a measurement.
{"formula": "PtSnSe4", "space_group": "C2/m", "property": "spin–orbit splittings at the band edges", "method": {"name": "r²SCAN with spin–orbit coupling", "program": "dft", "known_error": "In our tests on 11 semiconductors with no atom heavier than tellurium, r²SCAN's split-off energies were typically 5% under the measured ones (in Carrier and Wei, arXiv:cond-mat/0403409), while its gaps are usually too narrow, and its spin splittings have had only one test against measurement (Sakano et al., arXiv:1205.3005)."}, "notes": ["The bands, and so the gap, were made self-consistent with spin–orbit coupling, with no atom moved.", "The crystal has an inversion, which with time reversal keeps every level twofold, so no band's spins are split.", "Coordinates of k are in the reciprocal axes of the conventional cell."], "caution": "The crystal's structure or ground state is in some doubt; see the notes after the results.", "structure": {"cell": {"a": 11.817, "b": 3.775, "c": 6.51, "beta": 100.85}, "sites": [["Pt", "2a", 0, 0, 0], ["Sn", "2d", 0, 0.5, 0.5], ["Se", "4i", 0.129, 0, 0.3553], ["Se", "4i", 0.3808, 0, 0.1054]], "relaxed_in": "r²SCAN+rVV10", "starting_structure": "a calculated one from the Open Quantum Materials Database"}, "values": {"r²SCAN_gap_without_the_coupling_eV": 0.77, "r²SCAN_gap_with_the_coupling_eV": 0.74, "valence_top_at": "Γ", "conduction_bottom_at": "near k = (0.69, 0.24, 0.17)", "valence_spin_splitting_meV": 0, "valence_spin_splitting_coefficient_α_eV_Å": 0, "conduction_spin_splitting_meV": 0, "conduction_spin_splitting_coefficient_α_eV_Å": 0}, "ground_state": {"method": "r²SCAN+rVV10", "program": "dft", "energy_above_hull_meV_per_atom": 7, "magnetic_order": "none"}, "notes_on_the_results": {"notes": ["Without the coupling, neither edge is a threefold level that lies clear of the other bands, so no split-off energy is given.", "The remaining notes are on the crystal's structure and ground state.", "The crystal's relaxation began in space group P-1 with 6 atoms in the primitive cell, and ended within 0.03 Å of the higher symmetry of space group C2/m.", "The crystal lies 7 meV per atom above another structure of this formula, one from our own calculations in space group P-1.", "At its size, the gap in r²SCAN+rVV10 is typically 20 to 40% too narrow, by our tests, and can be under half the real one."]}, "run_times": {"this_property": ["r²SCAN single point, 2 runs (6 atoms): 6 s (72 k-points) and 12 s (288 k-points) on 4 vCPUs (AMD EPYC).", "r²SCAN single point with band energies (6 atoms, 160 k-points, bands at 238 k-points): 9 s on 16 vCPUs (AMD EPYC).", "r²SCAN single point with band energies, 2 runs (6 atoms, 160 k-points): 9 s (bands at 30 k-points) and 12 s (bands at 48 k-points) on 4 vCPUs (AMD EPYC).", "r²SCAN+SOC single point with band energies (6 atoms, 108 k-points, with a search for the band edges over many further k-points): 13 s on 16 vCPUs (AMD EPYC).", "Together these used 8.5 vCPU-minutes."]}}